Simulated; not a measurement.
{"formula": "Fe0.75Mn0.25Al6", "space_group": "Cmcm", "property": "random alloy", "of": {"alloy": "Fe1-xMnxAl6", "x": 0.25}, "method": {"name": "r²SCAN on a special quasirandom cell of 112 atoms, at 0 K and without the entropy of mixing", "program": "The DFT code, and icet 4.0 for the arrangement", "known_error": "We have no test on such alloys, and in our tests on eight alloys of two metals, the mixing energy missed the measured or fitted one by 17 meV per atom on average, and by 48 in Cu–Au."}, "notes": ["In our tests two codes' mixing energies differed by up to 1.3 meV per atom, which here would be 0.05 eV in the interaction parameter.", "In our tests on metals, r²SCAN made strong magnets' moments 14% too large on average, and gave moments to many that have no magnetic order, which can also shift a mixing energy.", "The cell holds only 4 Mn atoms, so it is a rough stand-in for a random alloy.", "The distances are means over each shared site's 10 nearest atoms.", "r²SCAN puts the magnetic metals Cr, Fe and Co too low in energy beside many of their compounds, so one that has been made can seem unstable, most of all where that element is among its competing phases. In our tests, the formation energies of CoSb, Co₂P, Zr₂Co, HfCo₂, FeGe, FeSi and Cr₃Si lay about 0.1 to 0.2 eV per atom above measured ones, but those of Pt's alloys with Cr or Fe (CrPt₃, FePt, FePt₃ and Fe₃Pt) lay about as far below."], "structure": {"cell": {"a": 7.411, "b": 6.408, "c": 8.697}, "sites": [[{"Fe": 0.75, "Mn": 0.25}, "4c", 0, 0.0381, 0.25], ["Al", "8e", 0.1762, 0, 0], ["Al", "8f", 0, 0.3532, 0.0989], ["Al", "8g", 0.1825, 0.7096, 0.25]], "relaxed_in": "r²SCAN", "starting_structure": "one between the relaxed FeAl6 and MnAl6, both begun in the structure of FeAl6, which is a calculated one from the Materials Project"}, "values": {"mixing_energy_meV_per_atom": -1.3, "interaction_parameter_eV_per_shared_site": -0.048, "formation_energy_eV_per_atom": -0.127, "net_spin_moment_μB_per_atom": 0.0, "mean_sizes_of_spin_moments_in_atomic_spheres_μB": {"Fe": 0.17, "Mn": 1.01}, "density_g_per_cm3": 3.5, "volume_Å3_per_atom": 14.75, "volume_above_vegards_law_percent": -0.3, "mean_nearest_neighbour_distances_Å": {"Fe–Al": 2.52, "Mn–Al": 2.53}}, "ground_state": {"method": "r²SCAN", "program": "dft", "energy_above_hull_meV_per_atom": 7}, "notes_on_the_results": {"notes": ["Among measured and predicted phases the hull is of Fe4Al13 (C2/m), Al and Mn3Al10 (P6_3/mmc), and lies 8 meV per atom below the end members in this structure, from which the mixing energy is taken.", "The mixing energy takes the end members on the cell's own k-points, and would be −1.3 meV per atom with them on their usual meshes. In our tests on small cells of metals, the k-points left errors of up to 4 meV per atom in the mixing energy.", "The cell's spins were started in the antiferromagnetic order that was found for MnAl6. No other start was tried, so a lower state may exist, and a real alloy's spins may be disordered. The mixing energy is taken from each end member's own lowest state, which for FeAl6 has no moments.", "The structure is the supercell's average, in FeAl6's symmetry, and the atoms lie up to 0.03 Å from its sites. A learned potential took the relaxation's first steps, and DFT finished it.", "The formation energy is relative to ferromagnetic bcc Fe, antiferromagnetic δ-Mn (lower in r²SCAN than its usual form) and fcc Al."]}, "run_times": {"this_property": ["r²SCAN single point, 8 runs (14 atoms): from 4 s (144 k-points, light settings) to 24 s (144 k-points, spin-polarised, light settings) on 4 vCPUs (AMD EPYC), summing to 1.7 min.", "r²SCAN single point, 9 runs: from 6 s (14 atoms, 500 k-points) to 15 s (28 atoms, 72 k-points, spin-polarised, light settings) on 16 vCPUs (AMD EPYC), summing to 85 s.", "r²SCAN relaxation, 6 runs: from 9 s (14 atoms, 192 k-points, 5 steps) to 1.9 min (28 atoms, 96 k-points, spin-polarised, 8 steps) on 16 vCPUs (AMD EPYC), summing to 3.4 min.", "r²SCAN single point with band energies (14 atoms, 216 k-points, bands at 199 k-points): 9 s on 16 vCPUs (AMD EPYC).", "The learned potential PET-OMat, first guess at the structure, which DFT may not use (14 atoms): 9 s on 4 vCPUs (Intel Xeon).", "r²SCAN single point, 6 runs (14 atoms): from 7 s (144 k-points, light settings) to 21 s (144 k-points, spin-polarised, light settings) on 4 vCPUs (AMD EPYC), summing to 94 s.", "r²SCAN single point, 9 runs: from 8 s (28 atoms, 72 k-points, spin-polarised, light settings) to 8.9 min (112 atoms, 4×4×4 k-mesh, spin-polarised) on 16 vCPUs (AMD EPYC), summing to 10 min.", "r²SCAN relaxation, 7 runs: from 7 s (14 atoms, 192 k-points, 6 steps) to 10 min (112 atoms, 3×3×3 k-mesh, spin-polarised, 6 steps) on 16 vCPUs (AMD EPYC), summing to 11 min.", "r²SCAN single point with band energies (14 atoms, 500 k-points, bands at 202 k-points, spin-polarised): 17 s on 16 vCPUs (AMD EPYC).", "The learned potential PET-OMat, relaxations of the shaken end members, with the choice of their supercell (112 atoms): 42 s on 4 vCPUs (Intel Xeon).", "icet and the learned potential PET-OMat, search for a special quasirandom structure, and its relaxation to start DFT from (112 atoms): 23 s on 4 vCPUs (AMD EPYC).", "Together these used 7.5 vCPU-hours.", "Its runs, timed or not, include those on its pure end members."]}}